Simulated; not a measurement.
{"formula": "Ca4CrN4", "space_group": "Pnma", "property": "Bader charges", "method": {"name": "r²SCAN, with Bader's analysis of the density", "program": "our DFT code", "known_error": "In our tests on over 100 crystals, our DFT code's and VASP's mean charges of an element differed by 0.01 e in the median, and by about 0.3 e at most, in perchlorates, where our DFT code's match a calculation with all the electrons."}, "notes": ["Sites are numbered by element in the order of the structure's list, and are given only where an element's atoms differ by 0.05 e or more.", "A Bader charge is not an oxidation state: in a salt it's usually smaller, and in an alloy it also counts how the atoms share the space.", "Our own script averages the atoms' charges, and gives any maximum of the density on a bond between two like atoms of a non-metal or metalloid to those atoms.", "The remaining notes are on the crystal's structure and ground state.", "The gap in r²SCAN is typically 20 to 30% too narrow, by our tests."], "structure": {"cell": {"a": 11.094, "b": 4.902, "c": 10.912}, "sites": [["Ca", "4c", 0.0582, 0.25, 0.1122], ["Ca", "4c", 0.2266, 0.25, 0.4758], ["Ca", "4c", 0.3716, 0.25, 0.159], ["Ca", "4c", 0.4076, 0.25, 0.815], ["Cr", "4c", 0.1321, 0.25, 0.8516], ["N", "4c", 0.076, 0.25, 0.33], ["N", "4c", 0.1664, 0.25, 0.6986], ["N", "4c", 0.2375, 0.25, 0.9701], ["N", "4c", 0.4861, 0.25, 0.6059]], "relaxed_in": "r²SCAN", "starting_structure": "a calculated one from the Materials Project"}, "values": {"mean_charges_e": {"Ca": 1.45, "Cr": 1.1, "N": -1.72}, "charges_of_unlike_sites_e": {"N1": -2.02, "N2": -1.62, "N3": -1.69, "N4": -1.55}, "mean_basin_volumes_Å3": {"Ca": 13.6, "Cr": 14.5, "N": 19.9}}, "ground_state": {"method": "r²SCAN", "program": "our DFT code", "energy_above_hull_meV_per_atom": 48, "magnetic_order": "none"}, "run_times": {"this_property": ["Our DFT code, r²SCAN single point with Bader charges (36 atoms, 72 k-points): 25 s on 16 vCPUs (AMD EPYC)."]}}